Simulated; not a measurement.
{"formula": "Y2Ru2Al", "space_group": "Immm", "property": "electric field gradients and quadrupole couplings", "method": {"name": "r²SCAN", "program": "dft", "known_error": "In our tests on 74 crystals, 83 quadrupole couplings of various elements lay typically 10% from the measured ones, and within 25% four times in five, though small ones can be far off."}, "notes": ["The gradients are for atoms at rest. Vzz is the tensor's principal value of largest size. A coupling is the size of eQVzz/h, for the isotope's tabulated quadrupole moment Q (Stone, IAEA, INDC(NDS)-0833, 2021)."], "caution": "Some of these results are doubtful; see the notes after them.", "values": {"sites": {"Y": {"Vzz_1e21_V_per_m2": -8.07, "asymmetry": 0.3}, "Ru": {"Vzz_1e21_V_per_m2": -11.2, "asymmetry": 0.35, "isotope": "101Ru", "quadrupole_coupling_size_MHz": 125, "highest_NQR_line_MHz": 36.7}, "Al": {"Vzz_1e21_V_per_m2": 4.09, "asymmetry": 0.53, "Vzz_axis": "along c", "isotope": "27Al", "quadrupole_coupling_size_MHz": 14.5, "highest_NQR_line_MHz": 4.15}}}, "structure": {"cell": {"a": 4.066, "b": 5.767, "c": 8.543}, "sites": [["Y", "4i", 0, 0, 0.2941], ["Ru", "4g", 0, 0.2746, 0], ["Al", "2b", 0, 0.5, 0.5]], "relaxed_in": "r²SCAN", "starting_structure": "a calculated one, made by putting other elements into a structure from the Materials Project or the Crystallography Open Database and relaxing it with the learned potential PET-OMat"}, "ground_state": {"method": "r²SCAN", "program": "dft", "energy_above_hull_meV_per_atom": 0, "magnetic_order": "none"}, "notes_on_the_results": {"notes": ["By Löwdin's projections, Al's p orbital along the axis of Vzz holds 0.67 electrons, and the two across it 0.78 each on average. These counts move charge from anions to cations, so they compare only between sites with like neighbours, and to about 0.03 electron. In our tests an imbalance of under 0.2 electron followed the gradient poorly.", "At Y and Ru, a coarser mesh of k-points may change the gradient by up to a quarter, or by 0.04 × 10²¹ V/m² where it is small.", "The remaining notes are on the crystal's structure and ground state.", "Learned potentials relaxed some other structures of this formula and put them higher, and DFT didn't calculate them, so one may still be lower."]}, "run_times": {"this_property": ["r²SCAN single point with electric field gradients (5 atoms, 4,000 k-points): 12 s on 16 vCPUs (AMD EPYC).", "r²SCAN single point with electric field gradients (5 atoms, 1,944 k-points): 17 s on 4 vCPUs (AMD EPYC).", "r²SCAN single point (5 atoms, 864 k-points): 14 s on 4 vCPUs (AMD EPYC).", "Together these used 5.3 vCPU-minutes."]}}